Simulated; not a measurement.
{"formula": "NaSr2UF8", "space_group": "I4/mmm", "property": "Bader charges", "method": {"name": "r²SCAN+U (U = 1 eV on uranium), with Bader's analysis of the density", "program": "our DFT code", "known_error": "In our tests on over 100 crystals, our DFT code's and VASP's mean charges of an element differed by 0.01 e in the median, and by about 0.3 e at most, in perchlorates, where our DFT code's match a calculation with all the electrons."}, "notes": ["A Bader charge is not an oxidation state: in a salt it's usually smaller, and in an alloy it also counts how the atoms share the space.", "Our own script averages the atoms' charges, and gives any maximum of the density on a bond between two like atoms of a non-metal or metalloid to those atoms.", "The values leave out spin–orbit coupling.", "The remaining notes are on the crystal's structure and ground state.", "The ground state's moments on uranium are the spins alone, without the orbital moments that spin–orbit coupling brings. The real moments on uranium, and their order, may be quite different, or they may vanish.", "In our tests on UO₂, CeO₂ and CeF₃, the gap in r²SCAN+U was about 1 to 3 eV too narrow (against the measured gaps in Chen and Kaltsoyannis, J. Phys. Chem. C 126, 11426, 2022; Lukens et al., Chemical Science, 2023; and Itoh et al., Journal of Luminescence, 2009).", "With spin–orbit coupling a gap in r²SCAN+U is usually too narrow, so it needn't be nearer the real one than the gap without.", "r²SCAN+U can choose the wrong magnetic order, or give one to a crystal that really has none."], "caution": "The crystal's structure or ground state is in some doubt; see the notes after the results.", "values": {"mean_charges_e": {"Na": 0.92, "Sr": 1.72, "U": 2.38, "F": -0.84}, "mean_basin_volumes_Å3": {"Na": 8.9, "Sr": 16.2, "U": 18.9, "F": 15.7}}, "structure": {"cell": {"a": 5.731, "c": 11.461}, "sites": [["Na", "2a", 0, 0, 0], ["Sr", "4d", 0, 0.5, 0.25], ["U", "2b", 0, 0, 0.5], ["F", "16m", 0.244, 0.244, 0.3767]], "relaxed_in": "r²SCAN+U (U = 1 eV on uranium)", "starting_structure": "a calculated one, made by putting other elements into a structure from the Materials Project or the Crystallography Open Database and relaxing it with the learned potential PET-OMat"}, "ground_state": {"method": "r²SCAN+U", "program": "our DFT code", "energy_above_hull_meV_per_atom": 17, "magnetic_order": "ferromagnetic", "kind_of_order_is_decided_in_this_method": false}, "notes_on_the_results": {"notes": ["The remaining notes are on the crystal's structure and ground state.", "The magnetic order is undecided, since the lowest states are too close to rank with confidence.", "The gap depends on the order: in r²SCAN+U and on the same k-points, another state, with opposed spins and no net moment, has a gap that is 0.06 eV wider."]}, "run_times": {"this_property": ["Our DFT code, r²SCAN+U single point with Bader charges (12 atoms, 256 k-points, spin-polarised): 74 s on 4 vCPUs (Intel Xeon)."]}}